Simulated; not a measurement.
{"formula": "Pd5AuSb", "space_group": "P4/mmm", "property": "Mössbauer parameters", "of": {"nucleus": "121Sb"}, "method": {"name": "r²SCAN", "program": "dft", "known_error": "In our tests its isomer shifts missed 16 measured ones by 0.5 mm/s on average, and its quadrupole couplings missed 83 measured ones of various elements, three of them Sb's, by 10% in the median."}, "notes": ["The parameters are for atoms at rest. Velocities are for the γ ray of 37.13 keV. The coupling is eQVzz, for the ground level's tabulated quadrupole moment Q of −543 mb (Stone, IAEA, INDC(NDS)-0833, 2021).", "The isomer shift is against InSb, from the density at the nucleus by a straight line that is fitted to the measured shifts of 16 sites. In our tests that line put InSb itself at +0.47 mm/s, and not at zero. How well it ranks similar crystals hasn't been tested.", "Spin–orbit coupling is left out, which can move the gradients at and beside Au and Sb. In our tests it moved some heavy elements' by next to nothing, and Bi's in Bi₂Se₃ by over half."], "structure": {"cell": {"a": 4.015, "c": 7.398}, "sites": [["Pd", "1a", 0, 0, 0], ["Pd", "4i", 0, 0.5, 0.2703], ["Au", "1c", 0.5, 0.5, 0], ["Sb", "1b", 0, 0, 0.5]], "relaxed_in": "r²SCAN", "starting_structure": "a calculated one from the Alexandria database"}, "values": {"sites": {"Sb": {"isomer_shift_mm_per_s": 1.74, "quadrupole_coupling_mm_per_s": 2.39, "Vzz_1e21_V_per_m2": -5.45, "asymmetry": 0, "Vzz_axis": "along c"}}}, "ground_state": {"method": "r²SCAN", "program": "dft", "energy_above_hull_meV_per_atom": 37, "magnetic_order": "none"}, "notes_on_the_results": {"notes": ["By Löwdin's projections, Sb's valence shell holds 1.53 s and 3.17 p electrons, of which the p orbital along the axis of Vzz holds 1.09 electrons, and the two across it 1.04 each on average. These counts move charge from anions to cations, so they compare only between sites with like neighbours, and to about 0.03 electron. In our tests an imbalance of under 0.2 electron followed the gradient poorly. In a few test crystals an s electron was worth about −19 mm/s of shift, and a p electron +1."]}, "run_times": {"this_property": ["r²SCAN single point with electric field gradients (7 atoms, 3,200 k-points): 13 s on 16 vCPUs (AMD EPYC).", "r²SCAN single point with electric field gradients (7 atoms, 1,452 k-points): 19 s on 4 vCPUs (AMD EPYC).", "r²SCAN single point (7 atoms, 720 k-points): 13 s on 4 vCPUs (AMD EPYC).", "Together these used 5.6 vCPU-minutes."]}}